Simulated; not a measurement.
{"formula": "Ru2AsP3", "space_group": "Pm", "property": "dielectric response", "method": {"name": "r²SCAN perturbation theory, at 0 K", "program": "dft"}, "notes": ["In our tests on crystals that have gaps under 1.5 eV and no Pb or Bi, the electronic permittivity was up to 40% off.", "The indices and the reflectance, at normal incidence, hold well below the gap and above the vibrations, and the polarisability is by Clausius and Mossotti's relation. A single permittivity is a mean over directions, and the single index and the reflectance follow from the mean electronic permittivity. The principal indices are listed lowest first, and the birefringence is their spread.", "Tensors have x along a and y in the plane of a and b, and a Born tensor is that of the atom at its site's listed position, with a row for each direction of the field. An element's sites are numbered in the structure's order.", "The listed frequencies are harmonic, at Γ and transverse, with each degenerate set given once. Stability away from Γ wasn't calculated.", "The static permittivity is for a cell that keeps its shape, so it leaves out any part from a piezoelectric strain."], "caution": "Some of these results are doubtful; see the notes after them.", "structure": {"cell": {"a": 5.197, "b": 2.923, "c": 5.98, "beta": 90.81}, "sites": [["Ru", "1a", 0, 0, 0], ["Ru", "1b", 0.4843, 0.5, 0.5135], ["As", "1a", 0.8341, 0, 0.3807], ["P", "1a", 0.1681, 0, 0.6423], ["P", "1b", 0.332, 0.5, 0.134], ["P", "1b", 0.6586, 0.5, 0.882]], "relaxed_in": "r²SCAN", "starting_structure": "a calculated one from the Open Quantum Materials Database"}, "values": {"static_permittivity": 29.5, "electronic_permittivity": 18.1, "ionic_permittivity": 11.5, "refractive_index": 4.25, "principal_refractive_indices": [3.951, 4.307, 4.475], "birefringence": 0.525, "reflectance_below_the_gap": 0.383, "electronic_polarisability_Å3_per_formula_unit": 18.4, "static_permittivity_tensor": [[27.8, 0, 0.9], [0, 33.8, 0], [0.9, 0, 27.0]], "electronic_permittivity_tensor": [[18.6, 0, -0.2], [0, 15.6, 0], [-0.2, 0, 20.0]], "born_charges_e": [{"site": "Ru1", "mean": -5.84, "tensor": [[-5.8, 0, -0.29], [0, -6.71, 0], [-1.43, 0, -5.02]]}, {"site": "Ru2", "mean": -5.91, "tensor": [[-6.13, 0, 0.03], [0, -6.68, 0], [1.03, 0, -4.91]]}, {"site": "As", "mean": 2.82, "tensor": [[2.83, 0, -0.14], [0, 3.45, 0], [-0.03, 0, 2.16]]}, {"site": "P1", "mean": 3.05, "tensor": [[3.12, 0, -0.17], [0, 3.25, 0], [0.04, 0, 2.79]]}, {"site": "P2", "mean": 2.9, "tensor": [[2.98, 0, 0.25], [0, 3.32, 0], [0.23, 0, 2.42]]}, {"site": "P3", "mean": 2.97, "tensor": [[3.01, 0, 0.31], [0, 3.36, 0], [0.16, 0, 2.55]]}], "infrared_active_frequencies_cm-1": [159, 193, 194, 208, 232, 245, 265, 271, 283, 298, 338, 398, 413, 440, 479], "permittivity_that_each_adds": [0.75, 0.06, 0.28, 0.5, 2.26, 0.36, 0.22, 0.16, 2.78, 1.77, 1.65, 0.14, 0.35, 0.08, 0.11], "other_optical_frequencies_cm-1": [], "highest_polar_longitudinal_frequency_cm-1": 485}, "ground_state": {"method": "r²SCAN", "program": "dft", "energy_above_hull_meV_per_atom": 14, "magnetic_order": "none"}, "notes_on_the_results": {"notes": ["The k-mesh may be coarse for the vibrations. It wasn't refined further, since a small error in their forces would change the static permittivity by under 4%.", "The least direct gap is only 1.04 eV in r²SCAN, whose gaps are usually too narrow, so the electronic permittivity and the figures that grow with it may be too large. In our tests r²SCAN's ε∞ was 7% above measurement in GaAs, but 29% in Cu₂O, whose band edge has d states.", "Of the 11.5 that the ions add to the mean permittivity, 2.78 comes from the vibration at 283 cm⁻¹ (kinetic energy 78% P and 22% Ru), 2.26 from that at 232 cm⁻¹ (84% P and 13% Ru) and 1.77 from that at 298 cm⁻¹ (39% Ru, 34% As and 28% P). The lowest vibration that adds 0.1 or more is at 159 cm⁻¹ (75% As, 13% Ru and 12% P), and adds 0.75. The polar vibrations' mean frequency, weighted by what each adds and taken over inverse squares, is 255 cm⁻¹.", "The lowest optical vibration's kinetic energy is 75% As, 13% Ru and 12% P, and the highest one's 95% P.", "The remaining notes are on the crystal's structure and ground state.", "In r²SCAN, a gap as narrow as this crystal's is often half the real one, or less."], "on_the_method": {"known_error": "In our tests against measurements, in r²SCAN, electronic permittivities over 5, in transition metals' compounds, were typically 16% too high (12 crystals), and static ones from 20 to 40 were 16% off (20, mostly measured at room temperature)."}}, "run_times": {"this_property": ["r²SCAN DFPT Γ-point phonons, permittivity and Born charges with their ground state (6 atoms, 240 k-points, further k-points of its own for the field's response): 35 s on 16 vCPUs (AMD EPYC)."]}}